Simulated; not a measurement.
{"formula": "RbK2LiPb4", "space_group": "Cmcm", "property": "effective masses", "method": {"name": "r²SCAN without spin–orbit coupling or phonons, as the bare bands' conductivity masses, averaged over each edge's carriers at 300 K", "program": "The DFT code and BoltzTraP2 26.3.1", "known_error": "In our tests against HSE06 with spin–orbit coupling, r²SCAN's mean masses were 8% off for the electrons of 12 semiconductors and 13% off for the holes of nine, which were mostly too light."}, "notes": ["A carrier's mass is the harmonic mean over directions.", "The distance to the next band is the least at one k-point, among the states within 0.1 eV of the edge.", "Spin–orbit coupling on its heavy atoms can change the masses markedly.", "Coordinates of k are in the reciprocal axes of the conventional cell.", "The remaining notes are on the crystal's structure and ground state.", "Without spin–orbit coupling, the gap in r²SCAN of a compound of Pb, Bi or Po can be far wider than the real one, as it is in PbTe and Bi₂Te₃."], "values": {"electron_mass_mₑ": 0.29, "electron_masses_by_direction_mₑ": {"along b": 0.24, "along a": 0.24, "along c": 0.51}, "electron_density_of_states_mass_mₑ": 0.48, "effective_density_of_conduction_states_at_300_K_per_cm3": 8.2e+18, "conduction_bottom_at": "near k = (0, 1, 0.33)", "distance_to_the_next_conduction_band_eV": 0.05, "hole_mass_mₑ": 0.19, "hole_masses_by_direction_mₑ": {"along a": 0.071, "along c": 0.5, "along b": 32}, "hole_density_of_states_mass_mₑ": 0.89, "effective_density_of_valence_states_at_300_K_per_cm3": 2.1e+19, "valence_top_at": "zone-boundary point k = (0.5, 0.5, 0)", "distance_to_the_next_valence_band_eV": 0.17}, "structure": {"cell": {"a": 7.062, "b": 16.041, "c": 10.547}, "sites": [["Rb", "4c", 0, 0.2217, 0.25], ["K", "8f", 0, 0.3873, 0.5402], ["Li", "4a", 0, 0, 0], ["Pb", "8f", 0, 0.1701, 0.6056], ["Pb", "8g", 0.2263, 0.9663, 0.25]], "relaxed_in": "r²SCAN", "starting_structure": "a calculated one, made by putting other elements into a structure from the Materials Project or the Crystallography Open Database and relaxing it with the learned potential PET-OMat"}, "ground_state": {"method": "r²SCAN", "program": "dft", "energy_above_hull_meV_per_atom": 0, "magnetic_order": "none"}, "run_times": {"this_property": ["r²SCAN single point with band energies, 6 runs (16 atoms, 48 k-points): from 15 s (bands at 27 k-points) to 75 s (bands at 320 k-points) on 16 vCPUs, summing to 3.5 min.", "r²SCAN single point with band energies (16 atoms, 48 k-points, bands at 1 k-point): 16 s on 4 vCPUs (Intel Xeon).", "BoltzTraP2, band interpolation and Boltzmann transport (16 atoms, 6 bands, 648 irreducible k-points): 8 s on 4 vCPUs (AMD EPYC).", "Together these used 57 vCPU-minutes."]}}